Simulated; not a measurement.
{"formula": "MnPt12Sn3", "space_group": "P4/mmm", "property": "Bader charges", "method": {"name": "r²SCAN, with Bader's analysis of the density", "program": "our DFT code", "known_error": "In our tests on over 100 crystals, our DFT code's and VASP's mean charges of an element differed by 0.01 e in the median, and by about 0.3 e at most, in perchlorates, where our DFT code's match a calculation with all the electrons."}, "notes": ["Sites are numbered by element in the order of the structure's list, and are given only where an element's atoms differ by 0.05 e or more.", "A Bader charge is not an oxidation state: in a salt it's usually smaller, and in an alloy it also counts how the atoms share the space.", "Our own script averages the atoms' charges, and gives any maximum of the density on a bond between two like atoms of a non-metal or metalloid to those atoms.", "Electrons between the atoms, as in an electride, count as an atom's unless the density has a maximum there.", "The values leave out spin–orbit coupling.", "The remaining notes are on the crystal's structure and ground state.", "r²SCAN can give a metal moments that are too large, or that the real one lacks, and can choose the wrong order."], "caution": "The crystal's structure or ground state is in some doubt; see the notes after the results.", "values": {"mean_charges_e": {"Mn": 1.12, "Pt": -0.4, "Sn": 1.24}, "charges_of_unlike_sites_e": {"Pt1": -0.32, "Pt2": -0.43, "Pt3": -0.44, "Pt4": -0.41, "Pt5": -0.39}, "mean_basin_volumes_Å3": {"Mn": 9.7, "Pt": 17.1, "Sn": 13.5}}, "structure": {"cell": {"a": 3.993, "c": 16.038}, "sites": [["Mn", "1a", 0, 0, 0], ["Pt", "1c", 0.5, 0.5, 0], ["Pt", "1d", 0.5, 0.5, 0.5], ["Pt", "2h", 0.5, 0.5, 0.2482], ["Pt", "4i", 0, 0.5, 0.1194], ["Pt", "4i", 0, 0.5, 0.3735], ["Sn", "1b", 0, 0, 0.5], ["Sn", "2g", 0, 0, 0.2433]], "relaxed_in": "r²SCAN", "starting_structure": "a calculated one from the Alexandria database"}, "ground_state": {"method": "r²SCAN", "program": "our DFT code", "energy_above_hull_meV_per_atom": 5, "magnetic_order": "ferromagnetic", "kind_of_order_is_decided_in_this_method": false}, "notes_on_the_results": {"notes": ["The remaining notes are on the crystal's structure and ground state.", "The magnetic order is undecided, since the lowest states are too close to rank with confidence."]}, "run_times": {"this_property": ["Our DFT code, r²SCAN single point with Bader charges (16 atoms, 972 k-points, spin-polarised): 1.9 min on 16 vCPUs (Intel Xeon)."]}}